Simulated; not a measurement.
{"formula": "La2Pd2SbAs", "space_group": "P-6m2", "property": "relaxed structure and formation energy", "method": {"name": "r²SCAN", "program": "dft", "known_error": "On compounds other than oxides and halides in our tests, it missed measured formation enthalpies by 0.06 eV per atom and volumes by 1.6% on average. Its competing phases and elements may have used any of our builds. Put on one zero, their energies agreed within 0.13 meV per atom in nine of ten, but about one magnetic run in fifty ended in another state."}, "notes": ["A learned potential took the relaxation's first steps, and DFT finished it. No distortion of lower symmetry was looked for, except any that an order of spins or orbitals brings, so the crystal may be unstable against one.", "The values with spin–orbit coupling rest on a further run, with no atom moved. All the others leave it out.", "The hull is built from a list of measured and predicted phases of these elements, in the same method. Most of those were relaxed by a learned potential and then loosely by DFT, which in a few left the potential's cell as it was.", "In our tests the cohesive energies of 22 transition metals missed by 0.4 eV per atom on average, and a compound carries its elements' errors in proportion.", "The states at the Fermi level are averaged over about 0.1 eV.", "A label such as Pd1 counts that element's sites, in the structure's order.", "Our list of phases has no other structure of this formula, so none was compared."], "structure": {"cell": {"a": 4.52, "c": 8.157}, "sites": [["La", "2g", 0, 0, 0.2398], ["Pd", "1c", "1/3", "2/3", 0], ["Pd", "1f", "2/3", "1/3", 0.5], ["Sb", "1d", "1/3", "2/3", 0.5], ["As", "1e", "2/3", "1/3", 0]], "relaxed_in": "r²SCAN", "before_relaxation": {"source": "a calculated one from the Open Quantum Materials Database", "space_group": "P-6m2", "cell": {"a": 4.54, "c": 8.064}, "sites": [["La", "2g", 0, 0, 0.2402], ["Pd", "1c", "1/3", "2/3", 0], ["Pd", "1f", "2/3", "1/3", 0.5], ["Sb", "1d", "1/3", "2/3", 0.5], ["As", "1e", "2/3", "1/3", 0]]}}, "values": {"formation_energy_eV_per_atom": -1.314, "energy_above_hull_meV_per_atom": 19, "cohesive_energy_eV_per_atom": 4.89, "band_gap_eV": 0.0, "states_at_fermi_level_per_eV_per_atom": 0.2, "unenhanced_sommerfeld_coefficient_mJ_per_K2_per_mol_of_atoms": 0.46, "density_g_per_cm3": 7.91, "volume_Å3_per_atom": 24.05, "magnetic_order": "none", "formation_energy_with_spin_orbit_eV_per_atom": -1.312, "band_gap_with_spin_orbit_eV": 0.0, "states_at_fermi_level_with_spin_orbit_per_eV_per_atom": 0.19, "dimensions_of_bonding": 3, "is_polar": false, "nearest_neighbours_Å": {"Pd–As": 2.61, "Pd–Sb": 2.61, "La–Pd": 3.26}, "neighbours": {"La": "6 Pd (3 at 3.26 and 3 at 3.36 Å), 3 As at 3.26 Å, 3 Sb at 3.36 Å and 1 La at 3.91 Å", "Pd1": "3 As at 2.61 Å and 6 La at 3.26 Å [PdAs₃ trigonal plane]", "Pd2": "3 Sb at 2.61 Å and 6 La at 3.36 Å", "Sb": "3 Pd at 2.61 Å and 6 La at 3.36 Å", "As": "3 Pd at 2.61 Å and 6 La at 3.26 Å"}, "lowest_mixture_of_other_formulas": [{"formula": "LaPdAs", "space_group": "P6_3/mmc", "share_of_atoms": 0.5, "formation_energy_eV_per_atom": -1.398, "structure_is_from": "the Materials Project"}, {"formula": "LaPdSb", "space_group": "P6_3/mmc", "share_of_atoms": 0.5, "formation_energy_eV_per_atom": -1.268, "structure_is_from": "the Materials Project"}], "energy_above_that_mixture_meV_per_atom": 19}, "notes_on_the_results": {"notes": ["Through its 3 As, La shares a face with 1 La, edges with 3 Pd, and corners with 12 La (La–As–La 88 to 133°) and 3 Pd. Through its 3 As, Pd1 shares edges with 6 La, and corners with 6 La and 6 Pd (Pd–As–Pd 120°). That count leaves out Sb.", "The formation energy is relative to double hcp La, fcc Pd (ferromagnetic in r²SCAN, unlike the real metal; the moments lower that metal by about 10 meV per Pd atom), rhombohedral Sb and black As (not its usual form).", "No lower state came from starting with parallel spins.", "It has no gap, as the valence and conduction bands overlap, by at least 0.35 eV.", "With spin–orbit coupling it has no gap, as the valence and conduction bands overlap by at least 0.33 eV. Without it there is none, as they overlap by at least 0.35 eV. The two overlaps come from different k-points, so a change in them needn't all be the coupling's."]}, "run_times": {"relaxation_and_ground_state": ["The learned potential PET-MAD, first guess at the structure, which DFT may not use (6 atoms): 12 s on 4 vCPUs (AMD EPYC).", "r²SCAN single point, 5 runs (6 atoms): from 7 s (320 k-points, light settings) to 18 s (726 k-points) on 4 vCPUs (AMD EPYC), summing to 59 s.", "r²SCAN relaxation (6 atoms, 320 k-points, 5 steps): 17 s on 4 vCPUs (AMD EPYC).", "r²SCAN single point with band energies, 2 runs (6 atoms, 405 k-points): 12 s (bands at 19 k-points) and 21 s (bands at 147 k-points) on 4 vCPUs (AMD EPYC).", "r²SCAN single point with band energies (6 atoms, 405 k-points, bands at 416 k-points): 13 s on 16 vCPUs (AMD EPYC).", "r²SCAN single point with density of states (6 atoms, 196 k-points, 1,568-point k-mesh for the density of states): 20 s on 4 vCPUs (AMD EPYC).", "r²SCAN+SOC single point with density of states (6 atoms, 196 k-points, 1,568-point k-mesh for the density of states): 19 s on 16 vCPUs (AMD EPYC).", "r²SCAN+SOC single point with band energies (6 atoms, 196 k-points, bands at 10 k-points): 26 s on 4 vCPUs (AMD EPYC).", "Together these used 20 vCPU-minutes."]}}